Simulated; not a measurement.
{"formula": "Ba4PtGa3", "space_group": "Pmm2", "property": "phonon-limited electrical resistivity", "method": {"name": "Harmonic phonons and their coupling to the electrons by linear response in PBEsol, with spin–orbit coupling, and then the Boltzmann equation, whose result our own script scales to the converged plasma energy", "program": "dft", "known_error": "In our tests on 16 heavy metals it gave 0.6 to 1.3 times the measured resistivities, and typically 0.85 times."}, "notes": ["The mesh of phonons stands for a supercell 11 Å wide. The electrons' smearing of 0.4 eV, with which the phonons were calculated, can hide a weak charge-density wave. For the sums over the Fermi surface, the phonons and their coupling were interpolated onto a much denser mesh.", "The resistivity that is given without an axis is the inverse of the conductivity's mean over directions, the mean free path is a mean too, and the plasma energy a root mean square.", "In our tests on 19 superconductors, which were without spin–orbit coupling, λ in PBEsol missed the value inferred from experiment by a factor of 1.4 on average.", "It's in PBEsol since we don't run r²SCAN's linear response with spin–orbit coupling."], "caution": "Some of these results are doubtful; see the notes after them.", "structure": {"cell": {"a": 4.499, "b": 5.187, "c": 11.531}, "sites": [["Ba", "1a", 0, 0, 0], ["Ba", "1b", 0, 0.5, 0.4815], ["Ba", "1c", 0.5, 0, 0.7017], ["Ba", "1d", 0.5, 0.5, 0.1966], ["Pt", "1a", 0, 0, 0.2908], ["Ga", "1b", 0, 0.5, 0.7937], ["Ga", "1c", 0.5, 0, 0.3865], ["Ga", "1d", 0.5, 0.5, 0.8993]], "relaxed_in": "r²SCAN", "starting_structure": "a calculated one from the Alexandria database"}, "values": {"resistivity_300K_microohm_cm": 200, "resistivity_by_axis_300K_microohm_cm": {"a": 120, "b": 220, "c": 390}, "resistivity_rise_300K_percent_per_K": 0.34, "resistivity_77K_microohm_cm": 45, "resistivity_of_8nm_wire_along_best_of_three_axes_300K_microohm_cm": 130, "current_weighted_mean_free_path_300K_nm": 1.5, "drude_lifetime_300K_fs": 5.0, "electronic_thermal_conductivity_by_wiedemann_franz_300K_W_per_m_K": 3.7, "plasma_energy_eV": 2.2, "plasma_energy_by_axis_eV": {"a": 2.8, "b": 2.1, "c": 1.6}, "root_mean_square_fermi_speed_1e6_m_per_s": 0.27, "states_of_both_spins_at_fermi_level_per_eV_per_atom": 0.85, "electron_phonon_coupling_lambda": 0.81, "transport_electron_phonon_coupling": 0.79, "phonon_energy_below_which_half_of_the_transport_coupling_lies_meV": 6.6, "phonon_energy_below_which_half_of_the_resistivity_at_77K_lies_meV": 6.4}, "ground_state": {"method": "r²SCAN", "program": "dft", "energy_above_hull_meV_per_atom": 44, "magnetic_order": "none"}, "notes_on_the_results": {"notes": ["The values aren't for the structure given, but for the one to which it relaxes again in PBEsol without spin–orbit coupling, where its volume is 5.0% smaller.", "The density of states is averaged over much less than 0.1 eV, and a mean over that range differs from it.", "In μΩ cm, the resistivity is 1207 times the transport coupling, λ_tr, over the square of the plasma energy in eV, times 0.99 for how fully 300 K excites the phonons, and times 1.04 for the rest: the current favours the states that scatter least, and the bands change within kT of the Fermi level. The rise with temperature and the value at 77 K are by Ziman's formula, which at 77 K lay 10 to 80% above the full Boltzmann equation in our tests.", "The mean free path is so short that a real crystal's resistivity would begin to saturate, below the value given. The wire is a square one along a, the best of three directions at right angles, whose walls scatter every electron diffusely. Wires in other directions may differ: in our two tests on cubic metals, they gave up to 7% more in NiAl, and about twice as much in ReO₃.", "The mean free path isn't scaled to the converged plasma energy, and its convergence with the mesh for the Fermi surface wasn't checked. With an eighth of the points on the mesh for the Fermi surface, the resistivity comes out within 1%, and changes by up to 2% along single directions, and the wire's differs by 1%. The full mesh's density of states is within 3% of the converged one. The phonons' own mesh wasn't refined. The phonons were calculated directly at none of the wavevectors that would double the primitive cell, so an instability there could be missed."]}, "run_times": {"this_property": ["PBEsol single point, 2 runs (8 atoms): 10 s (40 k-points) and 29 s (336 k-points) on 4 vCPUs (Intel Xeon).", "PBEsol relaxation (8 atoms, 168 k-points, 6 steps): 38 s on 4 vCPUs (Intel Xeon).", "PBEsol+SOC DFPT electron–phonon coupling with its ground state, Boltzmann resistivity and Eliashberg equations (8 atoms, 243 k-points, 9-point q-mesh, 4,608-point fine k- and q-mesh): 97 min on 60 vCPUs (Intel Xeon).", "Together these used 97 vCPU-hours."]}}